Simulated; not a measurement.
{"formula": "Y2CoCu3Ga4", "space_group": "P-4m2", "property": "magnetocrystalline anisotropy and orbital moments", "method": {"name": "r²SCAN with spin–orbit coupling, in the projected form, by second variation, summed by tetrahedra", "program": "dft", "known_error": "On 20 ferromagnetic metals in our tests, given their measured structures and orders, it had the measured easy direction for 16 and the anisotropy constant within a factor of two for 10, but another order can reverse its sign. r²SCAN has no unique form for spins that can tilt. On 60 random magnets with small cells, in the DFT code but with smearing, older PAW data and coarser k-meshes, the spin–orbit part in its multicollinear form, which we trust less, differed from the projected form's by a median of 21%, and had the other sign for 6. In the projected form, second variation came within 10% of self-consistent runs for 56 of the 58 of those that had both."}, "notes": ["In the calculated order, spins are opposed in all of the Co–Co pairs at 4.08 Å and in none at 5.77 Å. The real crystal's pattern can be another.", "The anisotropy is for 0 K, and includes the dipolar energy. We haven't tested the orbital moments against measurements.", "The remaining notes are on the crystal's structure and ground state.", "r²SCAN puts the magnetic metals Cr, Fe and Co too low in energy beside many of their compounds, so one that has been made can seem unstable, most of all where that element is among its competing phases.", "r²SCAN can give a metal moments that are too large, or that the real one lacks, and can choose the wrong order."], "structure": {"cell": {"a": 4.081, "c": 10.025}, "sites": [["Y", "2g", 0, 0.5, 0.243], ["Co", "1a", 0, 0, 0], ["Cu", "1b", 0.5, 0.5, 0], ["Cu", "2g", 0, 0.5, 0.6359], ["Ga", "1c", 0.5, 0.5, 0.5], ["Ga", "1d", 0, 0, 0.5], ["Ga", "2g", 0, 0.5, 0.8736]], "relaxed_in": "r²SCAN", "starting_structure": "a calculated one from the Alexandria database"}, "values": {"anisotropy_constant_MJ_per_m3": -0.04, "anisotropy_energy_meV_per_magnetic_atom": -0.042, "easy_plane_at_right_angles_to": "c", "direction_is_clear_of_the_k_point_error": true, "orbital_moments_μB": {"spins along c": {"Co": 0.072}, "spins along a": {"Co": 0.075}}}, "ground_state": {"method": "r²SCAN", "program": "dft", "energy_above_hull_meV_per_atom": 19, "magnetic_order": "antiferromagnetic"}, "notes_on_the_results": {"notes": ["Spin–orbit coupling is added to the collinear state by second variation. In r²SCAN the spin moments within atomic spheres are Co ±1.57 μB.", "The spins lie in the plane at right angles to c. Along c they cost 0.042 meV per magnetic atom more, so K = −0.040 MJ/m³, to within about 0.002 from the k-points and how they are summed.", "In meV per magnetic atom, the energy along a less that along c is made of −0.048 from spin–orbit coupling in second variation with smearing, +0.005 from removing the smearing and +0.002 from the dipolar fields between the atoms (without a sample's shape). Half the change in each element's spin–orbit energy is Y −0.015, Co −0.027, Cu −0.021, Ga +0.015. That splits what two elements cause together equally between them, and would add up to the first part if second order were exact.", "Orbital moments are means over a site's atoms, projected on orthogonalised (Löwdin) atomic orbitals, in second variation, and positive where parallel to the atom's spin.", "The dipolar part is summed over the spin density of the run without spin–orbit coupling. It leaves out each atom's field on itself, taking an atom to be all the points that lie nearest to it. With touching spheres as the atoms, it would be +0.000 meV per magnetic atom, in place of +0.002.", "In its projected form, r²SCAN sees the spin density only along the direction that is being tested, so a tilt of the spins away from that direction has no exchange field.", "The finest k-mesh has 1,024 points. The directions' energies are summed on it by tetrahedra, which have no smearing but converge more slowly with the k-mesh. The density, the spin and orbital moments and the elements' shares have a Gaussian smearing of 0.1 eV. The PAW data and the cutoff, of 561 eV, are the defaults of the DFT code."]}, "run_times": {"this_property": ["r²SCAN single point (20 atoms, 128 k-points, spin-polarised): 40 s on 8 vCPUs (Intel Xeon).", "NumPy and SciPy, dipolar sum over the spin density: 10 s on 8 vCPUs (Intel Xeon).", "r²SCAN single point with force-theorem magnetic anisotropy, continued from the converged state, 2 runs (20 atoms, 128 k-points, spin-polarised): 1.7 min and 6.1 min (1,024-point k-mesh for the non-self-consistent bands) on 8 vCPUs (Intel Xeon).", "Together these used 69 vCPU-minutes."]}}